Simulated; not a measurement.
{"property": "hyperfine couplings of a paramagnetic defect, as ESR and ENDOR would see them", "host": "Hf₀.₅Zr₀.₅O₂ in hafnia's polar orthorhombic form, with Hf and Zr in alternate (001) planes", "formula": "HfZrO4", "defect": "Sb on a site of Hf", "symbol": "Sb_Hf", "charge": 0, "spin_S": "1/2", "method": "Every coupling is calculated by DFT, and not measured, in the plane-wave PAW program VASP 6.6.1 (a patched build), with the tensors as in Szász, Hornos, Marsman and Gali (Phys. Rev. B 88, 075202). Each is under its method's name: the screened hybrid HSE06; DD-PBE0, an unscreened hybrid with a share of 1/ε∞ = 0.205 of exact exchange (with ε∞ from r²SCAN in our DFT code); the meta-GGA r²SCAN; or the GGA PBEsol. With less exact exchange a trapped carrier tends to spread further. The cell has 144 sites, on r²SCAN's lattice from our DFT code, with the Γ point alone, a cutoff of 400 eV and the PAW files Hf_sv, O, Sb_d_GW and Zr_sv_GW. The starting structure and the spin came from an earlier search over sites, shapes and spins, in r²SCAN and HSE06 in our DFT code. HSE06 relaxed it at that spin, aiming at forces under 0.05 eV/Å. Each method was then made self-consistent at that one structure and spin, from HSE06's orbitals. The contact term includes VASP's perturbative term for the core's polarisation at O, which VASP finds with a GGA's potential in every method. It leaves out the frozen core's polarisation at Hf, Sb and Zr. No quadrupole coupling is given for Hf, as the field gradient there depends too much on the PAW file or on spin–orbit coupling. The calculation is scalar-relativistic, with no spin–orbit coupling, and so has no g shift and no orbital term. It has no vibrations either. Nuclear spins, moments and abundances are from EasySpin's table, after Stone (IAEA INDC(NDS)-0658 and 0650).", "lab_check": "For nuclei other than transition-metal guests' own, the method passed its check against 73 measured couplings of 45 centres: HSE06's median error in a coupling's size was 7%, with 65 within 30%. DD-PBE0's was 7%, r²SCAN's 10% and PBEsol's 19%. HSE06's median error in 16 measured quadrupole couplings' sizes was 8%, and 58 of 71 centres had the point group of their source's model. Signs weren't checked, and many of the measured values were read from abstracts or from others' tables. Another 8 measured centres have no finished calculation.", "known_error": "In tests in HSE06 on a few centres, the largest coupling of the atom with the most spin changed by up to 7% in a cell twice as large (5 centres, in SiC, AlN, Si₃N₄ and HfO₂), by up to 3% with a higher cutoff and finer grids (9 centres), and by under 1% when relaxed further (10). In the first two of those tests, weaker couplings changed by up to 11% and 6%. All of those were at the Γ point. For five more centres in smaller cells of InGaZnO₄, In₂O₃ and ZnO, three of them at a mean-value point, the higher cutoff and finer grids changed none by over 4%. In narrower gaps the spin reaches further, and the errors are larger: for Se⁺ in Si, in PBEsol, 512 sites on a mesh changed the nearest Si's coupling by about 20%, and a weaker one by over a factor of two. Each PAW file was tested on a few small radicals or free ions, against all-electron X2C in PySCF in the same functional, with the coupling's operator by our own code. Each isotope below has VASP's error in a for the worst test with s-like spin, and for the worst with pure p or d spin, whose a comes from polarisation alone, where there was such a test. Those errors are percentages of the all-electron HSE06 value, and a positive one lies on the side away from zero. With p or d spin, much of r²SCAN's and PBEsol's difference from HSE06 in a is this error in the core's treatment, so b and the atoms' spins compare the functionals more fairly. The field gradients weren't tested in that way. Quadrupole couplings of B, Zn, Ga, Ge and In may be somewhat off. Searching 47 defects again, with three times the random moves, found a state that was over 0.1 eV lower at 5 of their 154 stable charges (3%), all in oxides.", "definitions": "Couplings are for H = S·A·I, with the state's whole spin S, and include the sign of the isotope's magnetic moment. The isotropic part a is the contact term. The axial part b is half of the dipolar principal value of largest size, so an axial tensor has a + 2b along its axis and a − b across it. At g = 2, 28.0 MHz splits a line by 1 mT. Vzz is the electric field gradient's principal value of largest size, and η is |Vxx − Vyy|/|Vzz|. In the methods other than HSE06, b and Vzz are from the principal values whose axes lie nearest to HSE06's. An atom's spin is the net spin, in electrons, of all the space that is nearer to it than to any other atom, so a vacancy's is shared among its neighbours. The parts by angular momentum are those within its PAW sphere, which misses much of a diffuse orbital and can take in some of a neighbour's. Places are in Å from the defect's middle. They and the axes are in the Cartesian frame of the primitive cell below. A small v is a vacancy.", "notes": ["In the search this charge was never the lowest, at any Fermi level in the gap, so it would be seen only out of equilibrium, as after light or irradiation.", "A small a of Zr is rough, and wasn't used in finding the point group. The couplings were calculated with VASP's fine grid doubled. "], "structure_in_HSE06": {"in_words": "One Sb lies on a 7-fold site of Hf, with 7 O at 2.02 to 2.59 Å.", "atoms_as_element_x_y_z_spin": ["Sb 0.00 0.00 0.00 0.34", "O 0.46 0.93 1.74 0.04", "O -0.94 1.64 -0.77 0.13", "O 1.69 0.91 -0.79 0.07", "O -1.46 -1.09 1.17 0.12", "O 1.21 -1.43 1.17 0.05", "O 1.06 -1.54 -1.40 0.10", "O -1.77 -1.21 -1.44 0.05"]}, "spin_on_all_atoms_by_element": {"HSE06": {"Hf": 0.02, "O": 0.61, "Sb": 0.34, "Zr": 0.03}, "DD-PBE0": {"Hf": 0.02, "O": 0.61, "Sb": 0.33, "Zr": 0.04}, "r²SCAN": {"Hf": 0.02, "O": 0.61, "Sb": 0.33, "Zr": 0.04}, "PBEsol": {"Hf": 0.02, "O": 0.63, "Sb": 0.3, "Zr": 0.05}}, "isotopes": {"¹²¹Sb": {"I": "5/2", "γ/2π_MHz/T": 10.255, "Q_barn": -0.543, "natural_abundance_percent": 57.21, "tests_on_radicals": {"with s-like spin": {"all_electron_a_in_HSE06_MHz": 2781, "VASP's_error_percent": {"HSE06": 3, "r²SCAN": -2, "PBEsol": 7}}, "with pure p spin": {"all_electron_a_in_HSE06_MHz": -213, "VASP's_error_percent": {"HSE06": 0, "r²SCAN": 128, "PBEsol": -37}}, "VASP's_error_in_b_in_HSE06_percent": 0}}, "¹⁷O": {"I": "5/2", "γ/2π_MHz/T": -5.774, "Q_barn": -0.0256, "natural_abundance_percent": 0.038, "tests_on_radicals": {"with s-like spin": {"all_electron_a_in_HSE06_MHz": -275, "VASP's_error_percent": {"HSE06": 3, "r²SCAN": 15, "PBEsol": 6}}, "with pure p spin": {"all_electron_a_in_HSE06_MHz": -58.8, "VASP's_error_percent": {"HSE06": 5, "r²SCAN": 69, "PBEsol": 19}}, "VASP's_error_in_b_in_HSE06_percent": 2}}, "¹⁷⁷Hf": {"I": "7/2", "γ/2π_MHz/T": 1.728, "Q_barn": 3.37, "natural_abundance_percent": 18.6, "tests_on_radicals": {"with pure d spin": "none", "with s-like spin": {"all_electron_a_in_HSE06_MHz": 511, "VASP's_error_percent": {"HSE06": 10, "r²SCAN": 10, "PBEsol": 12}}, "VASP's_error_in_b_in_HSE06_percent": -7}}, "⁹¹Zr": {"I": "5/2", "γ/2π_MHz/T": -3.975, "Q_barn": -0.176, "natural_abundance_percent": 11.22, "tests_on_radicals": {"with pure d spin": {"all_electron_a_in_HSE06_MHz": 241, "VASP's_error_percent": {"HSE06": 16, "r²SCAN": 58}}, "with s-like spin": {"all_electron_a_in_HSE06_MHz": -255, "VASP's_error_percent": {"HSE06": -12, "r²SCAN": -9, "PBEsol": -10}}, "VASP's_error_in_b_in_HSE06_percent": 0}}}, "about_the_shells": "No symmetry was imposed on the runs. The approximate point group has those of the crystal's operations that keep the nearby atoms within 0.07 Å (0.2 Å in a flexible network, if its bonds match), and the main spins and their couplings within 15%, in HSE06 or on a mesh if one was run. Spins and tensors are averaged over it, since the supercell and its k-point often have less symmetry than the defect. Where they split like nuclei by more than that, the group found is too low. A shell is the nuclei of one element that lie about as far from the defect's middle and whose principal values match within about 5% of the largest, by symmetry or by chance. Its values are their mean, and its place, neighbours and axis are those of one of them. Only the defect's own atoms, those with the most spin and the most strongly coupled are given, and none that lies nearly as close to the defect's image in the next cell. The values are for one frozen structure, whose spin can be gathered on fewer atoms than ESR finds. A real centre that hops or tunnels between like distortions shows their average, and one on another of the host's sites may differ.", "approximate_point_group": "C1", "shells": [{"nucleus": "¹²¹Sb", "count": 1, "role": "the defect's own and the one with the most spin in HSE06", "place_Å": "0.00 0.00 0.00", "neighbours": "6 O at 2.02 to 2.33 Å", "spin_on_each_atom": {"HSE06": 0.338, "DD-PBE0": 0.331, "r²SCAN": 0.327, "PBEsol": 0.296}, "spin_in_its_sphere_in_HSE06": {"s": 0.352, "p": 0.04, "d": -0.002, "f": 0.002}, "isotropic_a_MHz": {"HSE06": 16012, "DD-PBE0": 15732, "r²SCAN": 15942, "PBEsol": 13945}, "axial_b_MHz": {"HSE06": 85.9, "DD-PBE0": 82.0, "r²SCAN": 83.0, "PBEsol": 62.1}, "principal_values_in_HSE06_MHz": [16184, 15929, 15923], "axis_of_b_in_HSE06": "0.37 0.69 0.62", "quadrupole_coupling_eQVzz/h_MHz": {"HSE06": -85.8, "DD-PBE0": -82.8, "r²SCAN": -83.5, "PBEsol": -69.4}, "η_in_HSE06": 0.88}, {"nucleus": "¹⁷O", "count": 1, "place_Å": "-0.94 1.64 -0.77", "from_the_nearest_atom_with_the_most_spin_Å": 2.04, "neighbours": "1 Sb at 2.04 Å, 1 Hf at 2.13 Å and 1 Zr at 2.17 Å", "spin_on_each_atom": {"HSE06": 0.129, "DD-PBE0": 0.128, "r²SCAN": 0.126, "PBEsol": 0.123}, "spin_in_its_sphere_in_HSE06": {"s": 0.011, "p": 0.108}, "isotropic_a_MHz": {"HSE06": -87.1, "DD-PBE0": -84.6, "r²SCAN": -89.1, "PBEsol": -72.0}, "core's_part_of_a_in_HSE06_MHz": 17.1, "axial_b_MHz": {"HSE06": -21.6, "DD-PBE0": -21.4, "r²SCAN": -21.0, "PBEsol": -19.4}, "principal_values_in_HSE06_MHz": [-130, -65.7, -65.4], "axis_of_b_in_HSE06": "-0.29 0.93 -0.24", "quadrupole_coupling_eQVzz/h_MHz": {"HSE06": -4.5, "DD-PBE0": -4.45, "r²SCAN": -4.31, "PBEsol": -4.22}, "η_in_HSE06": 0.69}, {"nucleus": "¹⁷O", "count": 1, "place_Å": "-1.46 -1.09 1.17", "from_the_nearest_atom_with_the_most_spin_Å": 2.17, "neighbours": "2 Zr at 2.16 to 2.27 Å, 1 Sb at 2.17 Å and 1 Hf at 2.25 Å", "spin_on_each_atom": {"HSE06": 0.117, "DD-PBE0": 0.117, "r²SCAN": 0.115, "PBEsol": 0.112}, "spin_in_its_sphere_in_HSE06": {"s": 0.009, "p": 0.094}, "isotropic_a_MHz": {"HSE06": -79.5, "DD-PBE0": -77.1, "r²SCAN": -80.7, "PBEsol": -65.2}, "core's_part_of_a_in_HSE06_MHz": 14.9, "axial_b_MHz": {"HSE06": -18.6, "DD-PBE0": -18.5, "r²SCAN": -18.1, "PBEsol": -16.8}, "principal_values_in_HSE06_MHz": [-117, -61.1, -60.8], "axis_of_b_in_HSE06": "-0.59 -0.51 0.63", "quadrupole_coupling_eQVzz/h_MHz": {"HSE06": -2.48, "DD-PBE0": -2.47, "r²SCAN": -2.44, "PBEsol": -2.41}, "η_in_HSE06": 0.6}, {"nucleus": "¹⁷O", "count": 1, "place_Å": "1.06 -1.54 -1.40", "from_the_nearest_atom_with_the_most_spin_Å": 2.33, "neighbours": "2 Zr at 2.11 to 2.23 Å, 1 Hf at 2.19 Å and 1 Sb at 2.33 Å", "spin_on_each_atom": {"HSE06": 0.099, "DD-PBE0": 0.098, "r²SCAN": 0.098, "PBEsol": 0.094}, "spin_in_its_sphere_in_HSE06": {"s": 0.006, "p": 0.072}, "isotropic_a_MHz": {"HSE06": -52.5, "DD-PBE0": -50.2, "r²SCAN": -55.2, "PBEsol": -38.6}, "core's_part_of_a_in_HSE06_MHz": 11.6, "axial_b_MHz": {"HSE06": -14.6, "DD-PBE0": -14.5, "r²SCAN": -14.3, "PBEsol": -13.1}, "principal_values_in_HSE06_MHz": [-81.7, -37.9, -37.9], "axis_of_b_in_HSE06": "0.62 -0.58 -0.53", "quadrupole_coupling_eQVzz/h_MHz": {"HSE06": -2.18, "DD-PBE0": -2.2, "r²SCAN": -2.28, "PBEsol": -2.24}, "η_in_HSE06": 0.13}, {"nucleus": "¹⁷O", "count": 1, "place_Å": "1.69 0.91 -0.79", "from_the_nearest_atom_with_the_most_spin_Å": 2.08, "neighbours": "1 Hf at 2.06 Å, 1 Sb at 2.08 Å and 1 Zr at 2.19 Å", "spin_on_each_atom": {"HSE06": 0.067, "DD-PBE0": 0.068, "r²SCAN": 0.066, "PBEsol": 0.067}, "spin_in_its_sphere_in_HSE06": {"s": 0.005, "p": 0.054}, "isotropic_a_MHz": {"HSE06": -38.7, "DD-PBE0": -37.8, "r²SCAN": -39.4, "PBEsol": -32.4}, "core's_part_of_a_in_HSE06_MHz": 8.69, "axial_b_MHz": {"HSE06": -11.1, "DD-PBE0": -11.1, "r²SCAN": -10.8, "PBEsol": -10.4}, "principal_values_in_HSE06_MHz": [-61.0, -27.8, -27.5], "axis_of_b_in_HSE06": "0.87 0.42 -0.26", "quadrupole_coupling_eQVzz/h_MHz": {"HSE06": -3.7, "DD-PBE0": -3.66, "r²SCAN": -3.59, "PBEsol": -3.48}, "η_in_HSE06": 0.88}, {"nucleus": "¹⁷O", "count": 1, "place_Å": "-1.77 -1.21 -1.44", "from_the_nearest_atom_with_the_most_spin_Å": 2.59, "neighbours": "1 Hf at 2.06 Å and 2 Zr at 2.06 to 2.18 Å", "spin_on_each_atom": {"HSE06": 0.046, "DD-PBE0": 0.046, "r²SCAN": 0.046, "PBEsol": 0.044}, "spin_in_its_sphere_in_HSE06": {"s": 0.004, "p": 0.025}, "isotropic_a_MHz": {"HSE06": -32.6, "DD-PBE0": -31.5, "r²SCAN": -35.1, "PBEsol": -25.5}, "core's_part_of_a_in_HSE06_MHz": 3.74, "axial_b_MHz": {"HSE06": -5.39, "DD-PBE0": -5.38, "r²SCAN": -5.45, "PBEsol": -5.05}, "principal_values_in_HSE06_MHz": [-43.4, -27.2, -27.2], "axis_of_b_in_HSE06": "0.78 0.48 0.40", "quadrupole_coupling_eQVzz/h_MHz": {"HSE06": -1.28, "DD-PBE0": -1.31, "r²SCAN": -1.4, "PBEsol": -1.44}, "η_in_HSE06": 0.43}, {"nucleus": "¹⁷⁷Hf", "count": 1, "place_Å": "2.58 2.63 -0.09", "from_the_nearest_atom_with_the_most_spin_Å": 3.69, "neighbours": "7 O at 2.06 to 2.26 Å", "spin_on_each_atom": {"HSE06": 0.005, "DD-PBE0": 0.005, "r²SCAN": 0.005, "PBEsol": 0.006}, "spin_in_its_sphere_in_HSE06": {"d": 0.005}, "isotropic_a_MHz": {"HSE06": 4.23, "DD-PBE0": 4.41, "r²SCAN": 3.74, "PBEsol": 4.51}, "axial_b_MHz": {"HSE06": 0.64, "DD-PBE0": 0.66, "r²SCAN": 0.61, "PBEsol": 0.67}, "principal_values_in_HSE06_MHz": [5.52, 3.77, 3.4], "axis_of_b_in_HSE06": "-0.06 0.75 0.66"}, {"nucleus": "⁹¹Zr", "count": 1, "place_Å": "-0.41 -2.45 -2.61", "from_the_nearest_atom_with_the_most_spin_Å": 3.6, "neighbours": "7 O at 2.05 to 2.31 Å", "spin_on_each_atom": {"HSE06": 0.006, "DD-PBE0": 0.006, "r²SCAN": 0.007, "PBEsol": 0.009}, "spin_in_its_sphere_in_HSE06": {"d": 0.005}, "isotropic_a_MHz": {"HSE06": 3.46, "DD-PBE0": 3.59, "r²SCAN": 3.57, "PBEsol": 3.19}, "axial_b_MHz": {"HSE06": -0.26, "DD-PBE0": -0.27, "r²SCAN": -0.27, "PBEsol": -0.34}, "principal_values_in_HSE06_MHz": [3.94, 3.49, 2.95], "quadrupole_coupling_eQVzz/h_MHz": {"HSE06": -22.0, "DD-PBE0": -22.0, "r²SCAN": -21.6, "PBEsol": -21.8}, "η_in_HSE06": 0.63}], "agreement_between_methods": {"about": "Each is against HSE06. The overlap is 1 − Σ|s − s′|/Σ(|s| + |s′|) over all atoms, and is 1 where their spins are the same. The counts and the mean are over the shells above that have a principal value of 5 MHz or more in HSE06, and the mean is of the changes' sizes, in the principal value whose axis lies nearest to that of HSE06's largest. DD-PBE0 has nearly HSE06's share of exact exchange in this host, so their agreement is little test.", "DD-PBE0": {"overlap_of_the_atoms'_spins": 0.99, "shells_with_the_same_sign_of_a": "7 of 7", "same_strongest_shell": true, "mean_change_in_the_largest_principal_value_percent": 2}, "r²SCAN": {"overlap_of_the_atoms'_spins": 0.98, "shells_with_the_same_sign_of_a": "7 of 7", "same_strongest_shell": true, "mean_change_in_the_largest_principal_value_percent": 3}, "PBEsol": {"overlap_of_the_atoms'_spins": 0.94, "shells_with_the_same_sign_of_a": "7 of 7", "same_strongest_shell": true, "mean_change_in_the_largest_principal_value_percent": 14}}, "host_crystal": {"space_group": "Pc", "primitive_cell_Å": ["0.0000 5.0511 0.0000", "-0.0077 0.0000 5.0781", "5.2654 0.0000 -0.0080"], "supercell_matrix": [[-2, 1, -1], [1, -2, -1], [-1, -2, 1]], "nearest_image_Å": 12.5}, "run_times": ["a rough start in PBEsol or PBEsol+U, an HSE06 relaxation, and the couplings in HSE06 and then in the three other methods, in VASP (144 atoms): 11,921 s on 16 vCPUs (AMD EPYC)."]}